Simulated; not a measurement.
{"step": "Rh(CH2CHCHCH2)(Cp)* → Rh(Cp)* + CH2CHCHCH2*", "covered_by": "CO*, 13 in the cell, or 7.3 a nm²", "abbreviations": {"Cp": "cyclopentadienyl, C5H5"}, "face": "Rh(211)", "about": "Part of a network of reactions for the thermal atomic layer deposition of Rh on itself. The slab was cut from the crystal at rev-vdW-DF2's lattice (a = 3.811 Å), and is 8.4 Å thick, with its lowest 50% of atoms held. It has (111) terraces three atoms wide, between (100) steps. In rev-vdW-DF2's tests of this slab with Cl, CO and an adatom, a finer k-mesh than the energies' moved an energy of adsorption by up to 0.02 eV (1.3%), a wider cell (where the site was the same) by 0.006 eV (0.4%), and more held layers by 0.03 eV (1.7%), where the percentages are of those energies' mean size. The clean slab has no moment in rev-vdW-DF2, but r²SCAN+rVV10 has a magnetic state that is 2 meV an atom lower, which isn't used.", "method": "Plane-wave PAW DFT in our DFT code. rev-vdW-DF2 made the structures and vibrations, from starts that learned potentials proposed, and r²SCAN+rVV10, optB88-vdW and RPBE are single points on those structures. optB88-vdW is close kin to rev-vdW-DF2, so their agreement shows little. RPBE has no dispersion, so it binds large fragments too weakly, to the slab and to each other. A star marks what is adsorbed. Energies are electronic, with no zero-point energy unless they say so. PET-MAD ran with D3 dispersion. The slab is Rh120, with its lowest 60 atoms held, in a cell of 1.78 nm² by 27.5 Å, with a dipole correction. Its k-mesh is 2×2 shifted for structures and 2×2 shifted for energies, which are extrapolated from a Gaussian smearing of 0.2 eV. Each energy had a search for lower electronic states. rev-vdW-DF2's also tested for a magnet, and the other methods have spin only where it found one. In a bond or a structure the slab's atoms are marked (s) and the layer's (l), and z is from the slab's highest atom under the layer alone. Atoms count as bonded within 1.22 times the sum of their covalent radii plus 0.1 Å, and hollows of different stacking aren't told apart. Wavenumbers are with the slab held still, so by the reduced mass the stretch of a bond to one of its atoms is too low, by up to about half where that atom is much the lighter. The layer is held still too, so the stretch of a heavy atom's bond to one of its light atoms can be several times too low. The layer's copies are spectators, and whatever the equation names is added to them. Every structure has that same count, which stay whole on the slab but are arranged anew, and its energy is taken against the layer alone, as its own search arranged it, which needn't be the lowest way. What is added can squeeze the spectators into the rest of a small cell, which can cost more than on a wide face at this coverage. Only a metal atom that is added, bare or in a complex, may bond to spectators, and not if one of its ligands is their like. Any other bond to one counts as another species, and so as another step. Whether such a layer would form, or last at a process's temperature, isn't tested here. Each reactant and product is at its lowest found, in a cell of its own with the whole layer. But Rh(CH2CHCHCH2)(Cp)* was sought by landing the free molecule, so a lower form may lie behind a barrier. A path may pass through such a form, and the values still count from the given one.", "the_layer_alone_in_rev-vdW-DF2": {"copies_by_their_bonds": {"C to 2 Rh": 9, "C to 3 Rh": 4}}, "search": "The learned potential PET-MAD began 32 scans, tried tops in 144 further arrangements of the spectators, and refined the lowest. DFT tried 3 of its lowest paths, and a lower one may exist. Moves between sites, of the spectators too, are taken to be faster than the step.", "known_errors": ["Against 15 barriers of small molecules on Ru, Rh, Ir and NiAl, derived from measurements (three are those of functionals that match molecular beams, one of them RPBE), the mean absolute error was 0.41 eV (46% of the mean size) in rev-vdW-DF2, 0.50 (55%) in r²SCAN+rVV10, 0.35 (39%) in optB88-vdW and 0.16 (18%) in RPBE. On average rev-vdW-DF2 put the 7 from the gas 0.56 eV (77%) too low, the 5 splittings on the surface 0.29 eV (31%) too low and the 3 recombinations 0.28 eV (22%) too high. In rev-vdW-DF2, 29 differences between them of over 0.2 eV (0.87 on average) were 58% off, and 86% had the right sign. So rev-vdW-DF2 missed our pass mark (0.2 eV and 25%, with differences under 50% off and 85% right in sign). RPBE met it. Trends between faces are barely tested. No measured case had a halogen, a precursor or a large ligand, or was on Mo or a silicide.", "In all 26 whole reactions that were checked against tabulated enthalpies (of metal halides, carbonyls and RuO₄), all four methods put the way from the gaseous precursor to the film too far uphill, by a mean 1.6 to 1.9 eV a molecule (47% to 57% of the mean size). Their spread doesn't show this error, and how it's shared among the steps is unknown.", "That check is of clean faces. Among spectators only two values were checked, water's binding among O on Ru and CO's barrier to burning among O on Rh (with 0.44 of a layer, against the measured 0.5), and the mean absolute error was 0.18 eV (20% of the mean size) in rev-vdW-DF2, 0.33 (37%) in r²SCAN+rVV10, 0.18 (21%) in optB88-vdW and 0.27 (30%) in RPBE. These are too few for a pass.", "A lower arrangement may exist. A fragment that is no step's reactant has seldom had such a start.", "Of 161 random states and tops on covered faces, a search twice as long from another seed found one lower by over 0.1 eV for 29 (18%), by 1.12 eV at most, and only a higher one for 25. It found one for 1 of the 2 that had none.", "In 14 random cases with no spin in the narrower cells, VASP's r²SCAN+rVV10 gave the saddles' heights over their two ends within 0.008 eV of this program's on average (1.0% of their mean size), and 0.04 eV at worst."], "outcome": "The top is a saddle that was converged on DFT's forces, with a negative curvature along its mode. DFT relaxations from its two sides gave the structures before and after it. Those could stop at 0.05 eV/Å, so either may be a shelf and no true minimum. The Rh–C distance is already 2.72 Å in the minimum before this saddle, which is past what counts as a bond. DFT also followed that first stretch, and its top lies 0.04 eV lower in rev-vdW-DF2, though that is no converged saddle.", "top_above_the_reactants_eV": {"covered": {"rev-vdW-DF2": 0.14, "r²SCAN+rVV10": 0.1, "optB88-vdW": 0.16, "RPBE": 0.24, "range": "0.14 eV, 87% of their mean size (0.06 eV without RPBE)"}, "clean": {"rev-vdW-DF2": 0.08, "r²SCAN+rVV10": 0.08, "optB88-vdW": 0.09, "RPBE": 0.06}}, "top_above_the_free_molecule_eV": {"covered": {"rev-vdW-DF2": -2.97, "r²SCAN+rVV10": -3.52, "optB88-vdW": -3.03, "RPBE": 0.26, "range": "3.78 eV, 155% of their mean size (0.55 eV without RPBE)", "signs": "differ, but only by RPBE's"}, "clean": {"rev-vdW-DF2": -3.77, "r²SCAN+rVV10": -4.3, "optB88-vdW": -3.7, "RPBE": -1.2}}, "entrance": "PET-MAD pressed the molecule through the layer onto the slab and lifted it off in several ways, and DFT relaxed only the highest point of the lowest one or two, with the height of its centre held and springs that keep its bonds from stretching far, which can raise it. A point whose layer then moved by over 0.8 Å is passed over, so the easiest way in may be lower. It lay 4.6 Å from the slab, and at -0.72 eV against the free molecule in rev-vdW-DF2. So no clear barrier over the gas was seen, but the potential may hide one further in. The layer moved by up to 0.5 Å in that relaxation, so a point further in may lie higher.", "rates": {"about": "By transition-state theory, at kT/h over the highest in free energy of the top and the two sides, with no tunnelling, diffusion or count of equivalent paths. Where two fragments meet, a constant is per site, and is to be multiplied by both coverages. The adsorbate's atoms vibrate harmonically on a rigid slab, with imaginary modes and those under 50 cm⁻¹ raised to that, which understates the entropy of what is loosely bound. They leave out the layer's own vibrations and the entropy of its arrangements. The products apart have no energy here, so no rise to them is counted.", "°C": [200, 300, 400], "forward": {"rev-vdW-DF2_zero_point_change_to_the_top_eV": 0.01, "rev-vdW-DF2_prefactor_over_the_top_at_300_°C_per_s": "1.5e+12", "log10_rate_constant_per_s": {"rev-vdW-DF2": [10.5, 10.8, 11.0], "r²SCAN+rVV10": [11.0, 11.2, 11.4], "optB88-vdW": [10.4, 10.7, 10.9], "RPBE": [9.5, 10.0, 10.3], "range": [1.5, 1.2, 1.1], "range_without_RPBE": [0.6, 0.5, 0.5]}}, "from_the_gas": {"about": "Of an ideal gas that is trapped at every collision, and then either leaves or takes this step, on 15 sites a nm². It assumes a free way to where the path begins, which may be a ready hole in the layer, so the real chance may be orders of magnitude lower.", "collisions_per_site_and_s_at_10_Pa": [5400.0, 4900.0, 4500.0], "log10_chance_per_collision_if_the_way_in_is_free": {"rev-vdW-DF2": [0.0, 0.0, 0.0], "r²SCAN+rVV10": [0.0, 0.0, 0.0], "optB88-vdW": [0.0, 0.0, 0.0], "RPBE": [-9.4, -8.6, -8.1], "range": [9.4, 8.6, 8.1], "range_without_RPBE": [0.0, 0.0, 0.0]}}}, "in_rev-vdW-DF2": {"apart": {"Rh(CH2CHCHCH2)(Cp)*": "Rh to 3 Rh; C to 1 Rh (×3)"}, "along_the_path": {"before": {"eV_against_the_top_on_the_structures_mesh": -0.04, "parting_Rh1–C9_Å": 2.72, "bonded": "Rh to 3 Rh; C to 1 Rh (×4)"}, "top": {"eV_against_the_top_on_the_structures_mesh": 0.0, "parting_Rh1–C9_Å": 3.42, "bonded": "Rh to 3 Rh; C to 1 Rh (×4)"}, "after": {"eV_against_the_top_on_the_structures_mesh": -1.35, "parting_Rh1–C9_Å": 5.06, "bonded": "Rh to 5 Rh; C to 1 Rh (×4)"}}, "at_the_top": {"bonds_to_the_slab_Å": {"Rh1–Rh(s)": [2.44, 2.63, 2.88], "C2–Rh(s)": [2.16], "C5–Rh(s)": [2.15], "C7–Rh(s)": [2.32], "C9–Rh(s)": [2.16]}, "own_bonds_Å": {"C2–C5": 1.42, "C5–C7": 1.45, "C7–C9": 1.41, "Rh1–C12": 2.21, "Rh1–C14": 2.18, "C12–C14": 1.44, "Rh1–C16": 2.2, "C14–C16": 1.43, "Rh1–C18": 2.18, "C16–C18": 1.43, "Rh1–C20": 2.2, "C12–C20": 1.42, "C18–C20": 1.44}, "bader_charge_e": 0.65, "bader_charges_e": {"Rh1": 0.32, "C2": -0.1, "C5": -0.07, "C7": -0.06, "C9": -0.1, "C12": -0.05, "C14": -0.05, "C16": -0.05, "C18": -0.07, "C20": -0.06}, "work_function_eV": {"the_layer_alone": 6.81, "with_it": 5.85}, "wavenumbers_cm-1": "22 65 80 88 96 104 114 139 156 289 292 333 343 345 346 372 496 533 536 550 699 725 798 801 804 826 849 855 892 897 903 909 922 934 978 1006 1027 1038 1042 1055 1108 1185 1238 1243 1332 1339 1363 1392 1396 1410 1465 1470 3031 3045 3049 3063 3120 3136 3138 3150 3157 3161 3225", "to_the_nearest_spectators_Å": ["H15–O(l) 2.24", "H6–O(l) 2.34", "H10–O(l) 2.45"], "structure_Å": "Rh1 0.00 0.00 1.39; C2 3.01 -4.44 2.02; H3 3.18 -5.45 2.39; H4 2.05 -4.00 2.31; C5 4.13 -3.63 1.70; H6 5.12 -4.09 1.70; C7 4.09 -2.18 1.56; H8 5.04 -1.72 1.26; C9 3.07 -1.35 2.05; H10 3.31 -0.30 2.26; H11 2.29 -1.79 2.66; C12 -0.50 0.94 3.32; H13 -0.32 1.99 3.53; C14 -1.68 0.39 2.72; H15 -2.54 0.97 2.41; C16 -1.53 -1.03 2.60; H17 -2.25 -1.72 2.18; C18 -0.22 -1.35 3.09; H19 0.19 -2.36 3.11; C20 0.41 -0.14 3.54; H21 1.40 -0.04 3.96; Rh(s) 0.05 -0.72 -0.95; Rh(s) -0.51 1.89 -0.72; Rh(s) 1.89 1.09 -0.09; Rh(s) 3.14 -4.20 -0.12; Rh(s) 2.52 -1.54 -0.03; O(l) -2.32 2.98 1.43; O(l) 6.41 -6.02 1.42; O(l) 4.91 1.35 1.41"}}, "notes": ["Rh(CH2CHCHCH2)(Cp)* is bound differently on the clean face (Rh to 5 Rh; C to 2 Rh; C to 1 Rh (×4)), so the two faces' values are of unlike states."], "doubts": ["Some of these results are doubtful; see the notes after them."], "notes_on_the_results": {"doubts": ["On a rigid slab the saddle has no imaginary mode, so its lowest one is left out of the rates."]}, "run_times": ["a search for a fragment's layers with the learned potential PET-MAD (192 atoms): 8,826 s on 16 vCPUs (AMD EPYC).", "anneals by molecular dynamics, and relaxations with a learned potential, and not DFT (146 atoms): 90 s on one shared H100.", "relaxations with a learned potential, and not DFT (146 atoms): 2 s on one shared H100.", "rev-vdW-DF2 relaxation of a slab in our DFT code, 4 runs (146 atoms): 480 to 1,630 s each on 16 vCPUs (AMD EPYC, Intel Xeon).", "rev-vdW-DF2 single point on a slab in our DFT code, with a search for lower electronic states, 4 runs (146 to 167 atoms): 110 to 631 s each on 16 vCPUs (AMD EPYC).", "a search for a fragment's poses with the learned potential PET-MAD (141 atoms): 1,648 s on 16 vCPUs (AMD EPYC).", "a search for a step's saddles with the learned potential PET-MAD, 2 runs (141 to 167 atoms): 4,487 to 5,346 s each on 16 vCPUs (AMD EPYC, Intel Xeon).", "a search for a fragment's poses among spectators with the learned potential PET-MAD (167 atoms): 2,190 s on 16 vCPUs (AMD EPYC).", "rev-vdW-DF2 search for a saddle and its ends in our DFT code, with the learned potential PET-MAD choosing the steps, 2 runs (167 atoms): 3,365 to 4,892 s each on 16 vCPUs (AMD EPYC, Intel Xeon).", "r²SCAN+rVV10 single point on a slab in our DFT code, with a search for lower electronic states, 2 runs (146 to 167 atoms): 307 to 1,027 s each on 16 vCPUs (AMD EPYC, Intel Xeon).", "optB88-vdW single point on a slab in our DFT code, with a search for lower electronic states, 2 runs (146 to 167 atoms): 131 to 338 s each on 16 vCPUs (AMD EPYC, Intel Xeon).", "RPBE single point on a slab in our DFT code, with a search for lower electronic states, 2 runs (146 to 167 atoms): 243 to 256 s each on 16 vCPUs (Intel Xeon).", "rev-vdW-DF2 force constants of an adsorbate by finite differences in our DFT code, 4 runs (167 atoms): 1,557 to 4,872 s each on 16 vCPUs (AMD EPYC, Intel Xeon)."]}